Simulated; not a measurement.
{"formula": "Mg2PdBi", "space_group": "Pmma", "property": "Bader charges", "method": {"name": "r²SCAN, with Bader's analysis of the density", "program": "our DFT code", "known_error": "In our tests on over 100 crystals, our DFT code's and VASP's mean charges of an element differed by 0.01 e in the median, and by about 0.3 e at most, in perchlorates, where our DFT code's match a calculation with all the electrons."}, "notes": ["Sites are numbered by element in the order of the structure's list, and are given only where an element's atoms differ by 0.05 e or more.", "A Bader charge is not an oxidation state: in a salt it's usually smaller, and in an alloy it also counts how the atoms share the space.", "Our own script averages the atoms' charges, and gives any maximum of the density on a bond between two like atoms of a non-metal or metalloid to those atoms.", "Electrons between the atoms, as in an electride, count as an atom's unless the density has a maximum there.", "The values leave out spin–orbit coupling."], "values": {"mean_charges_e": {"Mg": 1.51, "Pd": -2.14, "Bi": -0.88}, "charges_of_unlike_sites_e": {"Mg1": 1.54, "Mg2": 1.48}, "mean_basin_volumes_Å3": {"Mg": 7.2, "Pd": 32.6, "Bi": 42.0}}, "structure": {"cell": {"a": 4.515, "b": 3.1, "c": 12.709}, "sites": [["Mg", "2e", 0.25, 0, 0.0933], ["Mg", "2e", 0.25, 0, 0.7372], ["Pd", "2f", 0.25, 0.5, 0.9153], ["Bi", "2f", 0.25, 0.5, 0.3868]], "relaxed_in": "r²SCAN", "starting_structure": "a calculated one from the Alexandria database"}, "ground_state": {"method": "r²SCAN", "program": "our DFT code", "energy_above_hull_meV_per_atom": 122, "magnetic_order": "none"}, "run_times": {"this_property": ["Our DFT code, r²SCAN single point with Bader charges (8 atoms, 504 k-points): 18 s on 4 vCPUs (AMD EPYC)."]}}